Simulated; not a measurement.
{"formula": "MgPdGa", "space_group": "Pnma", "property": "optical response and colour of a metal", "method": {"name": "r²SCAN", "program": "dft", "known_error": "In our tests on 21 metals, its reflectance near 633 nm missed the measured one by 4 percentage points in the median, but by 19 to 28 in copper, TiN and AuAl₂, and in an earlier test by 38 in VN."}, "notes": ["The spectrum is that of independent particles, without local fields or spin–orbit coupling. The free electrons' damping isn't calculated, but taken as 0.1 eV. The transitions between bands are smeared by 0.1 eV, and their lifetimes, which would smooth peaks and dips, are left out.", "A reflectance is a flat surface's at normal incidence, and the colour is that of its mirror reflection in daylight. They and ε are means over polarisations. The film is free-standing and has that mean ε, and the sunlight is AM1.5G. The sphere is far smaller than the wavelength, and a value for a range is a mean over photon energy. The dip is the lowest clear local minimum from 390 to 750 nm, and its place is only rough.", "The lowest plasmon is taken as the first energy at which ε₁ rises through zero with an ε₂ under 2, or under 5 if that zero is sharp. The strongest peak of energy loss can lie far higher. Over 8 eV ε₁ often grazes zero, so the plasmon can be many eV wide, and another zero could have counted. Its energy hasn't been tested against measurement."], "values": {"unscreened_plasma_energy_of_free_electrons_eV": 5.38, "least_unscreened_plasma_energy_over_polarisations_eV": 4.21, "polarisation_of_plasmon_and_onset": "along b", "lowest_plasmon_eV": 14.58, "interband_onset_eV": null, "reflectance_percent": {"450 nm": 45, "550 nm": 63, "633 nm": 69, "650 nm": 69}, "permittivity_at_633_nm": {"ε1": -12, "ε2": 16}, "dip_in_reflectance": {"wavelength_nm": 420, "reflectance_percent": 41}, "interband_ε2": {"0.5 eV": 59, "0.75 eV": 58, "1 eV": 41, "1.25 eV": 33, "1.5 eV": 21, "2 eV": 15, "3 eV": 8.8, "5 eV": 5.3}, "plasmonic_quality_−ε1/ε2_at_633_nm": 0.73, "colour_CIELAB": {"L*": 84, "a*": -2, "b*": 16, "C*": 16}, "sunlight_absorbed_by_an_opaque_piece_percent": 32, "daylight_through_a_10_nm_film_percent": 31, "width_of_hyperbolic_range_eV": 0.0, "absorption_of_a_small_sphere_in_water_um2_per_um3": {"400 to 700 nm": 23, "700 to 1350 nm": 3.8}, "mean_interband_ε2_from_800_to_2500_nm": 42}, "structure": {"cell": {"a": 5.84, "b": 4.175, "c": 8.09}, "sites": [["Mg", "4c", 0.0563, 0.25, 0.1553], ["Pd", "4c", 0.2633, 0.25, 0.833], ["Ga", "4c", 0.1488, 0.25, 0.5267]], "relaxed_in": "r²SCAN", "starting_structure": "a guess, made by putting other elements into another crystal's structure, and relaxing or resizing it with learned potentials"}, "ground_state": {"method": "r²SCAN", "program": "dft", "energy_above_hull_meV_per_atom": 0, "magnetic_order": "none"}, "notes_on_the_results": {"notes": ["The free electrons' plasma energy is 5.38 eV (4.2 along a, 6.7 along b and 5.0 along c). The plasmon is given for light polarised along b, where the crystal conducts best. That polarisation's ε₁ first rises through zero at 2.95 eV, but with an ε₂ of 8.3 that is too damped to count as a plasmon. The lowest zero that is sharp, or has little loss, is the plasmon at 14.58 eV.", "Up to 8 eV, the mean ε₂ of the transitions between bands has a local peak of 13 at 3.5 eV. For light polarised along b, the ε₂ of the transitions between bands is already over 1 at 0.3 eV, the lowest energy that is looked at, so no onset is given. A clear window, in which it stays under 1 just above the plasmon, is looked for only where the plasmon lies under 5 eV.", "At 633 nm, depending on the polarisation, it reflects 65% along a, 70% along b and 72% along c, a contrast of 7 points.", "Between 0.5 and 5 eV, a small sphere of it in water absorbs with its most prominent peak at 2.68 eV, where its cross-section for each volume is 37 μm² per μm³ and ε is −2.8 + 6.3i for the polarisation that absorbs most. By 5 eV that cross-section has risen further, to 100. The sphere's plasmon needs ε₁ near −3.5 and a small ε₂.", "From 2.74 eV to 3.52 eV, ε₁ is negative for one polarisation and positive for another, and that is the widest of several such stretches. But to count as hyperbolic it has to be larger in size than ε₂ in both, and no such range is 0.05 eV wide. Within that stretch it comes nearest at 2.93 eV, where ε is −4.0 + 9.0i along a, −0.07 + 8.1i along b and 3.4 + 7.7i along c."]}, "run_times": {"this_property": ["r²SCAN single point with independent-particle optics (12 atoms, 320 k-points, 160-point k-mesh for the optics, 164 bands, k·p interpolation between the k-points): 2.4 min on 4 vCPUs (AMD EPYC)."]}}